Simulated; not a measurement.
{"step": "Mo(cyclo[CCHCHCHCHCH])* → Mo* + cyclo[CCHCHCHCHCH]*", "face": "Mo(111)", "about": "Part of a network of reactions for the thermal atomic layer deposition of Mo on itself. The slab was cut from the crystal at rev-vdW-DF2's lattice (a = 3.149 Å), and is 9.7 Å thick, with its lowest 50% of atoms held. In rev-vdW-DF2 its surface energy is 8% above that of the lowest face that was tried, (110). In rev-vdW-DF2's tests of this slab with Cl, CO and an adatom, a finer k-mesh than the energies' moved an energy of adsorption by up to 0.03 eV (1.5%), a wider cell (where the site was the same) by 0.010 eV (0.6%), and more held layers by 0.06 eV (3.7%), where the percentages are of those energies' mean size.", "method": "Plane-wave PAW DFT in our DFT code. rev-vdW-DF2 made the structures and vibrations, from starts that learned potentials proposed, and r²SCAN+rVV10, optB88-vdW and RPBE are single points on those structures. optB88-vdW is close kin to rev-vdW-DF2, so their agreement shows little, and RPBE has no dispersion, so it binds large fragments too weakly. A star marks what is adsorbed. Each fragment is alone in its cell on a clean face, where a film that grows is crowded and rough. Energies are electronic, with no zero-point energy unless they say so. The slab is Mo84, with its lowest 42 atoms held, in a cell of 1.20 nm² by 25 Å, with a dipole correction. Its k-mesh is 2×2 shifted for structures and 3×3 shifted for energies, which are extrapolated from a Gaussian smearing of 0.2 eV. Each energy had a search for lower electronic states. rev-vdW-DF2's also tested for a magnet, and the other methods have spin only where it found one. Wavenumbers are with the slab held still, so by the reduced mass the stretch of a bond to one of its atoms is too low, by up to about half where that atom is much the lighter. Reactants and products are each at their lowest found, and apart, from runs that aren't among those timed here. Atoms count as bonded within 1.22 times the sum of their covalent radii plus 0.1 Å, and hollows of different stacking aren't told apart.", "search": "The learned potential PET-MAD began 64 scans, and refined the lowest, which it also tried at 24 other places. Another learned potential climbed from 32 copies of the lowest tops. DFT tried 2 of the lowest paths, and a lower one may exist. Moves between sites and conformers are taken to be faster than the step. One calculator jumped between all these structures, which is the likely cause of any warning on its trajectory's energy.", "known_errors": ["Against 15 barriers of small molecules on Ru, Rh, Ir and NiAl, derived from measurements (three are those of functionals that match molecular beams, one of them RPBE), the mean absolute error was 0.41 eV (46% of the mean size) in rev-vdW-DF2, 0.50 (55%) in r²SCAN+rVV10, 0.35 (39%) in optB88-vdW and 0.16 (18%) in RPBE. On average rev-vdW-DF2 put the 7 from the gas 0.56 eV (77%) too low, the 5 splittings on the surface 0.29 eV (31%) too low and the 3 recombinations 0.28 eV (22%) too high. In rev-vdW-DF2, 29 differences between them of over 0.2 eV (0.87 on average) were 58% off, and 86% had the right sign. So rev-vdW-DF2 missed our pass mark (0.2 eV and 25%, with differences under 50% off and 85% right in sign). RPBE met it. Trends between faces are barely tested. No measured case had a halogen, a precursor or a large ligand, or was on Mo or a silicide.", "In all 26 whole reactions that were checked against tabulated enthalpies (of metal halides, carbonyls and RuO₄), all four methods put the way from the gaseous precursor to the film too far uphill, by a mean 1.6 to 1.9 eV a molecule (47% to 57% of the mean size). Their spread doesn't show this error, and how it's shared among the steps is unknown.", "A random 162 steps were searched again on PET-MAD alone, about three times as hard and from another seed. In rev-vdW-DF2 its top was over 0.1 eV lower (about 14% of a typical barrier) in 24, and that much higher in 11. Only 10 of the lower ones were converged saddles that lead to the products, and those were at most 0.5 eV lower.", "As a test of the program alone, VASP made r²SCAN+rVV10 single points on the same structures for 1099 steps of smaller fragments without spin. Its barriers differed from our DFT code's by a mean 0.004 eV (0.6% of their mean size), and by at most 0.03."], "outcome": "In DFT a rough band between a minimum of the reactants and one of the products showed no saddle above both, so the top is the highest minimum on it.", "top_above_the_reactants_eV": {"r²SCAN+rVV10": 1.19, "optB88-vdW": 1.16, "RPBE": 1.26}, "reaction_energy_eV": {"rev-vdW-DF2": 0.67, "r²SCAN+rVV10": 0.7, "optB88-vdW": 0.7, "RPBE": 0.77, "range": "0.10 eV, 14% of their mean size (0.03 eV without RPBE)", "signs": "agree"}, "rates": {"about": "By transition-state theory, at kT/h over the highest in free energy of the top and the two sides, with no tunnelling, diffusion or count of equivalent paths. Where two fragments meet, a constant is per site, and is to be multiplied by both coverages. The adsorbate's atoms vibrate harmonically on a rigid slab, with imaginary modes and those under 50 cm⁻¹ raised to that, which understates the entropy of what is loosely bound.", "°C": [200, 300, 400], "forward": {"rev-vdW-DF2_zero_point_change_to_the_top_eV": -0.11, "rev-vdW-DF2_prefactor_over_the_top_at_300_°C_per_s": "1.2e+14", "log10_rate_constant_per_s": {"rev-vdW-DF2": [3.1, 5.1, 6.6], "r²SCAN+rVV10": [2.4, 4.5, 6.1], "optB88-vdW": [2.7, 4.8, 6.3], "RPBE": [1.6, 3.9, 5.5], "range": [1.5, 1.2, 1.1], "range_without_RPBE": [0.7, 0.6, 0.5]}}, "backward": {"rev-vdW-DF2_zero_point_change_to_the_top_eV": -0.04, "rev-vdW-DF2_prefactor_over_the_top_at_300_°C_per_s": "5.1e+13", "log10_rate_constant_per_s": {"rev-vdW-DF2": [9.1, 10.0, 10.6], "r²SCAN+rVV10": [8.8, 9.7, 10.4], "optB88-vdW": [9.1, 10.0, 10.6], "RPBE": [8.7, 9.7, 10.4], "range": [0.4, 0.3, 0.2], "range_without_RPBE": [0.3, 0.3, 0.2]}}}, "in_rev-vdW-DF2": {"apart": {"Mo(cyclo[CCHCHCHCHCH])*": "Mo to 7 Mo; C to 2 Mo (×3); C to 1 Mo (×2)", "Mo*": "Mo to 7 Mo", "cyclo[CCHCHCHCHCH]*": "C to 2 Mo (×4); C to 1 Mo (×2)"}, "along_the_path": {"before": {"eV_against_the_top_on_the_structures_mesh": -0.01, "parting_Mo1–C7_Å": 2.87, "bonded": "Mo to 7 Mo; C to 4 Mo (×2); C to 1 Mo (×3); C to 2 Mo; H to 2 Mo"}, "top": {"eV_against_the_top_on_the_structures_mesh": 0.0, "parting_Mo1–C7_Å": 3.4, "bonded": "Mo to 7 Mo; C to 4 Mo (×2); C to 1 Mo (×3); H to 2 Mo"}, "after": {"eV_against_the_top_on_the_structures_mesh": 0.0, "parting_Mo1–C7_Å": 3.4, "bonded": "Mo to 7 Mo; C to 4 Mo (×2); C to 1 Mo (×3); H to 2 Mo"}}, "at_the_top": {"bonds_to_the_slab_Å": {"Mo1–Mo(s)": [2.42, 2.62, 2.65, 2.71, 2.98, 3.01, 3.03], "C2–Mo(s)": [2.25, 2.29, 2.58, 2.6], "C3–Mo(s)": [2.24], "C5–Mo(s)": [2.59], "C9–Mo(s)": [2.23], "C11–Mo(s)": [2.42, 2.45, 2.52, 2.66], "H12–Mo(s)": [2.08, 2.17]}, "own_bonds_Å": {"C2–C3": 1.45, "C3–C5": 1.43, "C5–C7": 1.42, "C7–C9": 1.42, "C2–C11": 1.51, "C9–C11": 1.46, "C11–H12": 1.19}, "bader_charge_e": -1.55, "bader_charges_e": {"Mo1": -0.14, "C2": -0.55, "C3": -0.19, "C5": -0.12, "C7": -0.07, "C9": -0.19, "C11": -0.38}, "work_function_eV": {"clean": 4.27, "with_it": 3.88}, "d_band_centre_of_the_bonded_atoms_when_clean_eV": -0.17, "largest_move_of_a_slab_atom_Å": 0.16, "wavenumbers_cm-1": "58 109 119 126 168 187 202 223 286 350 464 528 558 582 633 644 684 747 827 859 926 948 990 1089 1103 1150 1268 1300 1323 1394 1412 1992 3011 3030 3037 3072", "structure_Å": "Mo1 0.00 0.00 0.85; C2 -4.34 3.30 0.91; C3 -4.80 2.31 1.86; H4 -5.83 2.33 2.24; C5 -3.87 1.35 2.38; H6 -4.23 0.49 2.95; C7 -2.50 1.68 2.43; H8 -1.83 1.06 3.05; C9 -2.04 2.95 1.98; H10 -1.24 3.47 2.51; C11 -2.88 3.67 1.02; H12 -2.67 4.82 1.22; Mo(s) -0.03 0.03 -1.57; Mo(s) 0.80 -2.42 -0.69; Mo(s) 1.67 1.99 -0.67; Mo(s) -2.59 0.47 -0.65; Mo(s) 2.47 -0.45 0.08; Mo(s) -1.73 -1.94 0.06; Mo(s) -0.90 2.39 0.14; Mo(s) -3.40 2.94 -1.49; Mo(s) -5.98 3.46 -0.69; Mo(s) -4.29 5.38 0.05; Mo(s) -5.02 0.95 0.09; Mo(s) -1.68 4.93 -0.70"}}, "run_times": ["a search for a fragment's poses with the learned potential PET-MAD (96 atoms): 916 s on 16 vCPUs (AMD EPYC).", "a search for a step's saddles with the learned potential PET-MAD (96 atoms): 4,507 s on 16 vCPUs (Intel Xeon).", "rev-vdW-DF2 search for a saddle and its ends in our DFT code, with the learned potential PET-MAD choosing the steps, 2 runs (96 atoms): 203 to 1,443 s each on 16 vCPUs (AMD EPYC).", "rev-vdW-DF2 relaxation of a slab in our DFT code (84 atoms): 71 s on 16 vCPUs (Intel Xeon).", "rev-vdW-DF2 single point on a slab in our DFT code, with a search for lower electronic states, 3 runs (84 to 96 atoms): 55 to 929 s each on 16 vCPUs (AMD EPYC, Intel Xeon).", "r²SCAN+rVV10 single point on a slab in our DFT code, with a search for lower electronic states, 2 runs (84 to 96 atoms): 183 to 951 s each on 16 vCPUs (AMD EPYC, Intel Xeon).", "optB88-vdW single point on a slab in our DFT code, with a search for lower electronic states, 2 runs (84 to 96 atoms): 81 to 176 s each on 16 vCPUs (Intel Xeon).", "RPBE single point on a slab in our DFT code, with a search for lower electronic states, 2 runs (84 to 96 atoms): 168 to 177 s each on 16 vCPUs (Intel Xeon).", "searches for saddles and their ends with a learned potential, and not DFT (96 atoms): 29 s on one shared H100.", "rev-vdW-DF2 force constants of an adsorbate by finite differences in our DFT code, 2 runs (96 atoms): 1,176 to 1,834 s each on 16 vCPUs (AMD EPYC, Intel Xeon)."]}